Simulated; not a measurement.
{"formula": "Pd4Pt5Zn", "space_group": "P4/mmm", "property": "Bader charges", "method": {"name": "r²SCAN, with Bader's analysis of the density", "program": "our DFT code", "known_error": "In our tests on over 100 crystals, our DFT code's and VASP's mean charges of an element differed by 0.01 e in the median, and by about 0.3 e at most, in perchlorates, where our DFT code's match a calculation with all the electrons."}, "notes": ["Sites are numbered by element in the order of the structure's list, and are given only where an element's atoms differ by 0.05 e or more.", "A Bader charge is not an oxidation state: in a salt it's usually smaller, and in an alloy it also counts how the atoms share the space.", "Our own script averages the atoms' charges, and gives any maximum of the density on a bond between two like atoms of a non-metal or metalloid to those atoms.", "Electrons between the atoms, as in an electride, count as an atom's unless the density has a maximum there.", "The values leave out spin–orbit coupling."], "values": {"mean_charges_e": {"Pd": 0.13, "Pt": -0.24, "Zn": 0.68}, "charges_of_unlike_sites_e": {"Pt1": -0.13, "Pt2": -0.14, "Pt3": -0.4}, "mean_basin_volumes_Å3": {"Pd": 14.0, "Pt": 16.6, "Zn": 9.8}}, "structure": {"cell": {"a": 2.774, "c": 19.345}, "sites": [["Pd", "2g", 0, 0, 0.101], ["Pd", "2g", 0, 0, 0.3042], ["Pt", "1c", 0.5, 0.5, 0], ["Pt", "2h", 0.5, 0.5, 0.2019], ["Pt", "2h", 0.5, 0.5, 0.4079], ["Zn", "1b", 0, 0, 0.5]], "relaxed_in": "r²SCAN", "starting_structure": "a calculated one from the Alexandria database"}, "ground_state": {"method": "r²SCAN", "program": "our DFT code", "energy_above_hull_meV_per_atom": 27, "magnetic_order": "none"}, "run_times": {"this_property": ["Our DFT code, r²SCAN single point with Bader charges (10 atoms, 676 k-points): 36 s on 4 vCPUs (AMD EPYC)."]}}